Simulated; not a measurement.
{"formula": "SmCo2B2", "space_group": "I4/mmm", "property": "plasma frequency and Fermi velocity", "method": {"name": "r²SCAN", "program": "Our DFT code and BoltzTraP2 26.3.1", "known_error": "In our tests on 28 metals, its plasma frequencies missed the measured ones by 13% in the median and were mostly too high, most of all in the magnets Fe and FeSn, at 1.7 and 2.6 times the measured."}, "notes": ["BoltzTraP2 interpolated the bands from 338 irreducible k-points. The sums over the Fermi surface are at 300 K, without spin–orbit coupling. The plasma frequency is Drude's, unscreened. All electrons are taken to have one mean free path λ, which isn't calculated. Correlations that make electrons heavier are left out.", "The remaining notes are on the crystal's structure and ground state.", "Sm is calculated as trivalent, with its 4f electrons held in the core, so their moment and levels are left out. Its PAW file is pslibrary's, regenerated with an added f projector that was set by agreement with VASP."], "caution": "The crystal's structure or ground state is in some doubt; see the notes after the results.", "structure": {"cell": {"a": 3.552, "c": 9.713}, "sites": [["Sm", "2a", 0, 0, 0], ["Co", "4d", 0, 0.5, 0.25], ["B", "4e", 0, 0, 0.3392]], "relaxed_in": "r²SCAN", "starting_structure": "a calculated one from the Materials Project"}, "values": {"plasma_frequency_eV": 4.16, "rms_fermi_velocity_1e5_m_per_s": 4.98, "resistivity_times_mean_free_path_1e-16_ohm_m2": 14.6, "lowest_plasma_frequency_eV": 3.77, "highest_plasma_frequency_eV": 4.86, "resistivity_times_mean_free_path_along_best_axis_1e-16_ohm_m2": 10.3, "resistivity_times_mean_free_path_along_worst_axis_1e-16_ohm_m2": 18.5}, "ground_state": {"method": "r²SCAN", "program": "our DFT code", "energy_above_hull_meV_per_atom": 0, "magnetic_order_without_4f_moments": "none"}, "notes_on_the_results": {"notes": ["The plasma frequency is 3.77 eV in the ab plane and 4.86 along c, with a root mean square of 4.16. On their own k-mesh, these sums have 0.33 states per eV and atom at the Fermi level.", "The resistivity times λ is 18.5 × 10⁻¹⁶ Ω m² in the ab plane and 10.3 along c, with a harmonic mean of 14.6.", "The remaining notes are on the crystal's structure and ground state.", "Learned potentials relaxed some other structures of this formula and put them higher, and DFT didn't calculate them, so one may still be lower."]}, "run_times": {"this_property": ["Our DFT code, r²SCAN single point with band energies, 3 runs (5 atoms, 800 k-points): from 9 s (bands at 117 k-points) to 13 s (bands at 338 k-points) on 4 vCPUs (AMD EPYC), summing to 33 s.", "BoltzTraP2, band interpolation and Boltzmann transport, 2 runs (5 atoms, 5 bands): 8 s (117 irreducible k-points) and 8 s (338 irreducible k-points) on 4 vCPUs (AMD EPYC).", "Together these used 3.3 vCPU-minutes."]}}